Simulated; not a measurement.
{"material": "amorphous SiO₂/largely crystalline HfO₂ with an oxide layer of 75% Al and 25% Zr", "family": "dipole layers between amorphous silica and largely crystalline hafnia", "design": {"dopant": "Al", "codopant": "Zr", "share": 25}, "added_cations_1e14_per_cm2": {"Al": 5.44, "Zr": 1.81}, "method": "Learned potentials made this structure. NEP89 quenched the two films, and PET-MAD relaxed them, and then, with every mass set to 25 u, melted the middle of the stack at 5000 K, held it at 3200 K for 4.5 ps, cooled it to 1400 K in 9 ps and then to 100 K, and relaxed it. r²SCAN at 500 eV (PAW, Γ point, dipole correction) then relaxed it for up to 12 steps, towards 0.12 eV/Å. Atoms tagged 0 stayed where the potentials put them, and those tagged 2 moved as one body. The undoped stacks' and crystalline oxides' values were calculated beforehand in the DFT code, with the same PAW files. A threshold shift is the vacuum step of a blank, which is the same stack with a layer of HfO₂, less this stack's.", "check_against_measurements": "This method missed its check: for six elements, differences between mean shifts were 0.32 V off, where 0.25 was allowed and predicting no change gives 0.44. That supports a large change's direction, and not its size. The other quantities are unchecked. Measured with Al alone, in other stacks: +40 mV for each 10¹⁴/cm² (Suarez-Segovia et al., IEEE Electron Device Letters), and +0.12 V for 0.56 nm of its oxide (Zheng et al., IEEE Transactions on Electron Devices, 2022). No measured shift was compared for Zr.", "limits": "There is no silicon channel, gate metal or fixed charge, and the layer was put at the interface by hand. The potentials have no explicit long-range electrostatics. PET-MAD's energies favour large dipoles more than r²SCAN's do, so it probably exaggerates differences between layers. The slab's free faces can set its gap. The melt's height is fixed by an assumed volume for each oxide, which the added thickness mostly repeats.", "note": "This is one small glass. Its step scatters from glass to glass by 0.6 to 1.2 V, depending on the layer, so only the mean of many is a prediction. A state's shares are as the DFT code divides it among the atoms, and another division would give other shares.", "zero_of_the_shifts": "The blank only adds HfO₂ to HfO₂, which should shift nothing, yet its vacuum step lies 0.26 ± 0.05 V from that of the stack with no layer, for an unknown cause. So the zero of these shifts is unsure by about that much, and those from the blank were mostly more negative than the measured ones.", "threshold_shift_of_all_cells_V": {"mean": 0.137, "standard_error": 0.077, "cells": 126, "mean_from_the_stack_with_no_layer": 0.397}, "r2SCAN": {"vacuum_step_hafnia_less_silica_eV": -1.705, "slab_gap_eV": 4.453, "highest_filled_state_shares": {"Si": 0.01, "O": 0.95, "Hf": 0.02, "Zr": 0.01, "Al": 0.01}, "lowest_empty_state_shares": {"Si": 0.0, "O": 0.39, "Hf": 0.61, "Zr": 0.0, "Al": 0.0}, "threshold_shift_V": 0.089, "largest_force_left_eV_per_angstrom": 0.08, "dopants": {"Al": {"effective_coordination_number": 4.18, "oxygen_bond_angstrom": 1.798, "share_of_its_oxygens_on_Si": 0.25, "share_of_its_oxygens_on_Hf": 0.65}, "Zr": {"effective_coordination_number": 3.95, "oxygen_bond_angstrom": 1.976, "share_of_its_oxygens_on_Si": 0.62, "share_of_its_oxygens_on_Hf": 0.25}}, "Si_O_Si_bridges": 42, "oxygens_on_one_Si": 12, "O_O_bonds": 0}, "structure_from_the_learned_potentials": {"cell_angstrom": [10.5, 10.5, 29.0], "elements": "Si O Si O O O O O O Si O O O O Si Si O Si O Si O O O O Si O Si Si O O Si O O Si Si Si O O O Si O Si O O O Si Si Si Si O O O O O O O O O O O Si Si O O Si O O Si O O O O Hf O O O O O O O O O O O Hf Hf Hf O Hf O O O O O Hf Hf O O Hf O Hf O O O Hf O O O O Hf Hf O O Hf O O O O Hf Hf O O Hf Hf O O Hf O O Hf O O O Hf Hf O O O Hf O Hf O Hf O O O O Zr O Al Al O Al Al O O O O Zr Al O O Al O O", "tags": "111010101100101011100001100001100000100110101101111001101110001000011100111121222112111212221112212122221211222122212111211211122111122112212222111111111111111111111", "positions_angstrom": [[4.301, 2.226, 14.173], [9.277, 2.708, 12.017], [10.14, 1.332, 12.015], [9.895, 1.526, 6.366], [7.077, 3.85, 13.068], [2.95, 8.216, 5.644], [5.581, 1.34, 14.476], [3.954, 6.67, 9.069], [0.68, 6.108, 15.61], [0.3, 4.757, 14.742], [7.539, 0.433, 5.598], [5.524, 9.154, 5.569], [1.415, 6.964, 11.999], [8.316, 4.594, 8.01], [7.653, 0.015, 11.81], [4.426, 3.384, 8.892], [3.15, 4.67, 11.838], [7.181, 4.729, 9.159], [0.111, 0.981, 10.504], [0.412, 2.685, 6.909], [1.203, 8.597, 7.555], [1.874, 0.763, 8.533], [1.94, 2.366, 6.493], [7.092, 6.279, 9.638], [6.419, 7.127, 10.858], [10.326, 4.081, 6.344], [7.068, 9.426, 6.039], [8.041, 10.284, 8.639], [0.317, 2.795, 8.538], [5.457, 8.337, 10.246], [2.233, 5.737, 12.712], [9.375, 7.399, 7.59], [2.1, 6.208, 7.138], [9.219, 7.242, 5.972], [4.06, 9.236, 6.299], [2.875, 1.327, 7.343], [2.008, 2.618, 10.595], [3.12, 4.274, 8.564], [8.546, 5.795, 5.647], [7.68, 3.012, 11.814], [3.166, 1.687, 15.187], [1.636, 7.568, 6.366], [7.052, 9.854, 13.289], [5.764, 4.244, 8.539], [7.524, 3.773, 10.414], [3.291, 3.071, 11.456], [8.265, 1.59, 6.475], [4.127, 8.231, 9.329], [1.456, 7.523, 10.477], [4.554, 2.994, 10.447], [7.642, 10.118, 10.213], [0.289, 7.352, 5.439], [3.415, 0.221, 6.3], [7.524, 7.779, 11.838], [2.73, 8.534, 10.17], [9.588, 9.929, 8.303], [5.539, 6.11, 11.75], [3.622, 2.072, 12.67], [7.0, 1.511, 11.839], [7.849, 1.303, 8.053], [10.303, 8.498, 8.353], [2.657, 5.803, 8.613], [1.502, 6.106, 9.666], [7.112, 9.356, 7.671], [8.732, 4.411, 6.466], [4.313, 8.902, 7.85], [8.168, 8.371, 5.438], [1.095, 1.793, 9.545], [0.774, 1.377, 13.133], [0.096, 8.208, 9.933], [4.19, 2.051, 7.989], [7.878, 3.098, 5.973], [0.136, 8.01, 15.475], [4.608, 3.794, 14.281], [5.476, 9.048, 18.57], [9.182, 0.064, 12.332], [0.708, 4.348, 23.561], [4.08, 3.418, 19.744], [4.209, 4.349, 23.561], [0.709, 9.598, 23.562], [9.461, 1.939, 21.552], [4.132, 0.802, 19.978], [9.293, 0.395, 18.214], [7.709, 9.596, 23.561], [7.236, 10.189, 18.229], [4.094, 4.899, 17.953], [6.22, 7.355, 19.41], [4.21, 9.597, 23.561], [2.311, 7.339, 19.456], [5.96, 9.914, 21.742], [5.958, 1.941, 21.552], [9.46, 9.914, 21.741], [5.608, 0.97, 17.986], [7.695, 0.024, 16.236], [0.866, 4.66, 17.606], [2.458, 8.447, 23.132], [4.206, 7.157, 23.499], [2.642, 3.573, 17.7], [9.46, 3.197, 23.134], [0.538, 3.268, 19.11], [4.21, 5.782, 22.031], [7.712, 4.348, 23.562], [7.712, 7.155, 23.502], [4.211, 1.907, 23.509], [9.587, 7.249, 19.314], [2.459, 4.666, 21.743], [2.31, 6.098, 17.879], [4.682, 5.673, 16.209], [9.46, 4.661, 21.739], [5.96, 3.197, 23.135], [9.46, 8.446, 23.133], [7.504, 0.818, 19.894], [0.71, 7.155, 23.506], [4.211, 0.535, 22.036], [2.454, 7.193, 21.548], [4.312, 6.36, 19.602], [0.71, 1.906, 23.507], [0.218, 0.706, 16.309], [7.813, 4.573, 18.081], [0.872, 10.061, 18.254], [2.461, 1.944, 21.554], [9.007, 8.118, 14.48], [9.363, 2.05, 19.431], [2.46, 3.199, 23.136], [0.737, 0.838, 19.876], [2.809, 8.998, 18.455], [2.431, 2.266, 19.363], [5.961, 4.664, 21.744], [5.96, 7.19, 21.55], [5.815, 2.362, 19.494], [7.784, 6.01, 19.893], [0.718, 6.041, 19.916], [7.753, 3.317, 19.72], [7.711, 0.532, 22.034], [0.709, 5.784, 22.032], [0.621, 8.588, 19.707], [5.883, 3.92, 18.112], [7.71, 1.905, 23.504], [0.711, 0.534, 22.035], [9.563, 5.678, 17.933], [7.712, 5.781, 22.032], [9.463, 7.19, 21.55], [5.96, 8.447, 23.132], [2.461, 9.918, 21.745], [1.286, 4.7, 13.473], [0.572, 3.643, 15.89], [1.536, 9.261, 14.88], [1.519, 0.738, 14.824], [6.775, 6.532, 17.665], [6.354, 6.105, 16.041], [8.004, 3.741, 14.586], [3.304, 6.475, 13.654], [9.061, 1.334, 16.471], [7.556, 8.059, 13.554], [7.351, 4.644, 15.965], [8.339, 1.99, 14.887], [6.435, 6.926, 14.456], [10.327, 8.396, 17.385], [5.028, 5.562, 13.557], [7.108, 0.656, 14.652], [9.332, 4.746, 14.188], [2.569, 0.822, 17.949], [4.103, 10.33, 18.474], [7.94, 8.539, 19.241], [8.829, 2.803, 17.502]]}, "structure_after_r2SCAN": {"cell_angstrom": [10.5, 10.5, 29.0], "elements": "Si O Si O O O O O O Si O O O O Si Si O Si O Si O O O O Si O Si Si O O Si O O Si Si Si O O O Si O Si O O O Si Si Si Si O O O O O O O O O O O Si Si O O Si O O Si O O O O Hf O O O O O O O O O O O Hf Hf Hf O Hf O O O O O Hf Hf O O Hf O Hf O O O Hf O O O O Hf Hf O O Hf O O O O Hf Hf O O Hf Hf O O Hf O O Hf O O O Hf Hf O O O Hf O Hf O Hf O O O O Zr O Al Al O Al Al O O O O Zr Al O O Al O O", "tags": "111010101100101011100001100001100000100110101101111001101110001000011100111121222112111212221112212122221211222122212111211211122111122112212222111111111111111111111", "positions_angstrom": [[4.186, 2.295, 14.171], [9.217, 2.813, 12.002], [10.076, 1.437, 12.008], [9.895, 1.526, 6.366], [6.96, 3.959, 13.021], [2.95, 8.216, 5.644], [5.426, 1.348, 14.426], [3.954, 6.67, 9.069], [0.477, 6.279, 15.574], [0.131, 4.909, 14.718], [7.539, 0.433, 5.598], [5.524, 9.154, 5.569], [1.371, 6.991, 11.992], [8.316, 4.594, 8.01], [7.589, 0.128, 11.779], [4.426, 3.384, 8.892], [3.066, 4.672, 11.846], [7.166, 4.795, 9.123], [0.065, 1.021, 10.518], [0.412, 2.685, 6.909], [1.203, 8.597, 7.555], [1.874, 0.763, 8.533], [1.94, 2.366, 6.493], [7.073, 6.365, 9.534], [6.38, 7.151, 10.783], [10.326, 4.081, 6.344], [7.068, 9.426, 6.039], [8.041, 10.284, 8.639], [0.317, 2.795, 8.538], [5.422, 8.386, 10.236], [2.179, 5.771, 12.717], [9.375, 7.399, 7.59], [2.1, 6.208, 7.138], [9.219, 7.242, 5.972], [4.06, 9.236, 6.299], [2.875, 1.327, 7.343], [1.984, 2.621, 10.569], [3.12, 4.274, 8.564], [8.546, 5.795, 5.647], [7.625, 3.122, 11.792], [3.038, 1.817, 15.203], [1.636, 7.568, 6.366], [6.942, 9.948, 13.206], [5.764, 4.244, 8.539], [7.504, 3.904, 10.417], [3.241, 3.088, 11.439], [8.265, 1.59, 6.475], [4.1, 8.238, 9.32], [1.432, 7.525, 10.467], [4.528, 3.021, 10.46], [7.621, 10.155, 10.213], [0.289, 7.352, 5.439], [3.415, 0.221, 6.3], [7.452, 7.763, 11.817], [2.701, 8.535, 10.153], [9.588, 9.929, 8.303], [5.472, 6.078, 11.581], [3.528, 2.108, 12.671], [6.942, 1.623, 11.783], [7.849, 1.303, 8.053], [10.303, 8.498, 8.353], [2.657, 5.803, 8.613], [1.5, 6.108, 9.665], [7.112, 9.356, 7.671], [8.732, 4.411, 6.466], [4.313, 8.902, 7.85], [8.168, 8.371, 5.438], [1.074, 1.783, 9.537], [0.702, 1.518, 13.134], [0.069, 8.203, 9.932], [4.19, 2.051, 7.989], [7.878, 3.098, 5.973], [-0.079, 8.179, 15.488], [4.551, 3.852, 14.267], [5.213, 9.314, 18.529], [9.099, 0.193, 12.358], [0.438, 4.661, 23.508], [3.827, 3.683, 19.702], [3.939, 4.662, 23.508], [0.439, 9.911, 23.508], [9.191, 2.252, 21.499], [3.863, 1.074, 19.915], [9.046, 0.65, 18.192], [7.439, 9.91, 23.508], [6.975, 10.45, 18.189], [3.834, 5.154, 17.93], [5.962, 7.615, 19.339], [3.94, 9.91, 23.508], [2.052, 7.61, 19.405], [5.69, 10.228, 21.688], [5.688, 2.254, 21.499], [9.19, 10.227, 21.688], [5.357, 1.236, 17.933], [7.503, 0.201, 16.206], [0.618, 4.917, 17.576], [2.188, 8.76, 23.079], [3.936, 7.47, 23.446], [2.386, 3.832, 17.666], [9.19, 3.51, 23.081], [0.281, 3.537, 19.081], [3.94, 6.095, 21.978], [7.441, 4.661, 23.509], [7.442, 7.469, 23.449], [3.941, 2.22, 23.455], [9.326, 7.522, 19.247], [2.189, 4.979, 21.69], [2.051, 6.362, 17.84], [4.423, 5.857, 16.191], [9.19, 4.974, 21.686], [5.69, 3.51, 23.082], [9.19, 8.759, 23.079], [7.241, 1.102, 19.84], [0.439, 7.468, 23.452], [3.941, 0.848, 21.983], [2.184, 7.506, 21.494], [4.049, 6.638, 19.568], [0.44, 2.22, 23.454], [-0.002, 0.902, 16.298], [7.563, 4.822, 18.022], [0.618, 10.322, 18.231], [2.191, 2.258, 21.5], [8.808, 8.272, 14.481], [9.113, 2.324, 19.384], [2.189, 3.512, 23.083], [0.487, 1.117, 19.83], [2.555, 9.263, 18.412], [2.179, 2.531, 19.311], [5.691, 4.978, 21.69], [5.69, 7.503, 21.496], [5.571, 2.633, 19.437], [7.517, 6.292, 19.837], [0.45, 6.321, 19.861], [7.516, 3.6, 19.672], [7.441, 0.845, 21.981], [0.439, 6.097, 21.978], [0.36, 8.861, 19.674], [5.634, 4.178, 18.075], [7.439, 2.219, 23.45], [0.441, 0.847, 21.982], [9.306, 5.926, 17.883], [7.442, 6.094, 21.979], [9.193, 7.503, 21.496], [5.689, 8.76, 23.078], [2.19, 10.231, 21.691], [1.188, 4.802, 13.513], [0.341, 3.819, 15.895], [1.324, 9.43, 14.92], [1.364, 0.903, 14.865], [6.512, 6.779, 17.587], [6.078, 6.289, 15.981], [7.838, 3.91, 14.571], [3.305, 6.501, 13.59], [8.847, 1.536, 16.453], [7.401, 8.148, 13.499], [7.116, 4.844, 15.897], [8.157, 2.155, 14.847], [6.25, 7.035, 14.366], [10.072, 8.607, 17.374], [5.009, 5.562, 13.403], [6.987, 0.767, 14.585], [9.172, 4.898, 14.137], [2.306, 1.083, 17.886], [3.849, 10.598, 18.407], [7.671, 8.802, 19.177], [8.568, 3.031, 17.448]]}, "run_times": ["melt and quench of 2 cells with the learned potential PET-MAD, 64 runs (165 atoms): 2,112 to 6,407 s each on 4 vCPUs (AMD EPYC, Intel Xeon).", "r²SCAN relaxation, 128 runs (165 atoms): 99 to 1,020 s each on 16 vCPUs (AMD EPYC, Intel Xeon).", "HSE06 single point, 3 runs (165 atoms): 383 to 416 s each on 16 vCPUs (AMD EPYC)."]}